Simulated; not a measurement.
{"formula": "HfS2", "space_group": "R-3m", "property": "infrared spectrum", "method": {"name": "r²SCAN+rVV10, from the harmonic vibrations at Γ and the Born charges, with the response to a field in r²SCAN", "program": "dft", "known_error": "In our tests of r²SCAN on 200 measured infrared and Raman lines of 41 crystals, half of the frequencies were within 1.6% and nine in ten within 7%, soft ones worst, but no intensity was compared with a measurement."}, "notes": ["By symmetry, the optical modes are 3A1g + 3Eg, seen in Raman spectra alone; and 2A2u + 2Eu, seen in infrared spectra alone.", "The lines are at their harmonic, transverse frequencies. Stability away from Γ wasn't calculated. Intensities are areas, averaged over directions and for a mole of the formula as it's written. A relative one has the largest as 100, and is null where symmetry forbids the line. Brackets give the direction of the field that is absorbed. Only the main shares of the kinetic energy are given. A line with no motion named may still stretch bonds.", "The values leave out spin–orbit coupling.", "The remaining notes are on the crystal's structure and ground state.", "The gap in r²SCAN+rVV10 is typically 20 to 30% too narrow, by our tests."], "caution": "Some of these results are doubtful; see the notes after them.", "structure": {"cell": {"a": 3.632, "c": 35.655}, "sites": [["Hf", "6c", 0, 0, 0.0824], ["S", "6c", 0, 0, 0.2106], ["S", "6c", 0, 0, 0.3755]], "relaxed_in": "r²SCAN+rVV10", "starting_structure": "a calculated one from the Alexandria database"}, "values": {"infrared_active_lines": 4, "strongest_line_cm-1": 156, "its_intensity_km_per_mol": 1757, "total_intensity_km_per_mol": 1834, "highest_polar_longitudinal_frequency_cm-1": 328, "lines": [{"frequency_cm-1": 20, "symmetry": "Eg", "relative_intensity": null, "raman_active": true, "kinetic_energy": "Hf 76%, S 24%"}, {"frequency_cm-1": 44, "symmetry": "A1g", "relative_intensity": null, "raman_active": true, "kinetic_energy": "Hf 75%, S 25%"}, {"frequency_cm-1": 156, "symmetry": "Eu (⊥ c)", "relative_intensity": 100, "raman_active": false, "kinetic_energy": "S 74%, Hf 26%", "motion": "stretches Hf–S"}, {"frequency_cm-1": 161, "symmetry": "Eg", "relative_intensity": null, "raman_active": true, "kinetic_energy": "S 76%, Hf 24%", "motion": "stretches Hf–S"}, {"frequency_cm-1": 262, "symmetry": "Eu (⊥ c)", "relative_intensity": 0, "raman_active": false, "kinetic_energy": "S 100%"}, {"frequency_cm-1": 264, "symmetry": "Eg", "relative_intensity": null, "raman_active": true, "kinetic_energy": "S 100%"}, {"frequency_cm-1": 309, "symmetry": "A2u (∥ c)", "relative_intensity": 4, "raman_active": false, "kinetic_energy": "S 74%, Hf 26%", "motion": "stretches Hf–S"}, {"frequency_cm-1": 327, "symmetry": "A2u (∥ c)", "relative_intensity": 0, "raman_active": false, "kinetic_energy": "S 100%"}, {"frequency_cm-1": 333, "symmetry": "A1g", "relative_intensity": null, "raman_active": true, "kinetic_energy": "S 75%, Hf 25%", "motion": "stretches Hf–S"}, {"frequency_cm-1": 335, "symmetry": "A1g", "relative_intensity": null, "raman_active": true, "kinetic_energy": "S 100%"}]}, "ground_state": {"method": "r²SCAN+rVV10", "program": "dft", "energy_above_hull_meV_per_atom": 0, "magnetic_order": "none"}, "notes_on_the_results": {"notes": ["The Born charges, as means over directions and each element's atoms, are 4.99 for Hf and −2.49 for S.", "The lowest vibration at Γ, at 20 cm⁻¹, is too near zero to tell whether the crystal would distort."]}, "run_times": {"this_property": ["r²SCAN+rVV10 finite-difference Γ-point phonons with their ground state (6 atoms, 128 k-points): 13 s on 16 vCPUs (AMD EPYC).", "r²SCAN DFPT permittivity and Born charges with their ground state (6 atoms, 128 k-points, 128-point k-mesh for the density and further k-points of its own for the field's response): 44 s on 4 vCPUs (AMD EPYC).", "Together these used 6.4 vCPU-minutes."]}}